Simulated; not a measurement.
{"material": "amorphous Ge₀.₆Hf₀.₄O₁.₂₂N₀.₅₂ on 4H-SiC", "family": "amorphous insulators on GaN and silicon carbide", "design": {"channel": "4H-SiC", "host": "Ge", "guest": "Hf", "share": 0.4, "nitrogen": 0.3}, "what": "one cell of amorphous Ge₀.₆Hf₀.₄O₁.₂₂N₀.₅₂", "formula": "Hf16Ge24N20O50", "method": "Quenched from the melt with the learned potential PET-MAD, which also gave the vibrations, and relaxed with its cell in r²SCAN (our DFT code). The gap with vibrations is from one snapshot, so its difference from the gap at rest is noisy. A gap is at Γ. It passes over one filled level for every 20 anions, and up to as many empty ones that are spread over fewer than ten atoms. The optical permittivity is from r²SCAN in VASP.", "check_against_measurements": {"summary": "Barriers for holes were compared with 18 photoemission values from three groups, mostly of simple oxides on GaN. A change of insulator within one group's values was 0.63 eV off, against 1.03 eV for predicting no change, but among the metal oxides alone it was hardly better than predicting no change. Barriers for electrons failed the same check (1.6 eV off, no better than no change), and oxynitrides, the interface's own dipole and the other properties are unchecked.", "properties": {"barrier for holes": {"bar": "missed, with an error in a change of 0.63 eV, where 0.5 was allowed and predicting no change gives 1.03", "least_change_taken_as_resolved": "0.65 eV"}}, "failed": {"barrier for electrons": "an error in a change of 1.63 eV, against a bar of 0.50 and 1.60 for predicting no change"}}, "known_limit": "Against 12 measured cases on GaN and SiC, ten of this method's conduction edges were within about 0.8 eV, as often high as low. MgO's was about 3 eV too low, and that of an oxide of Al and Ti 1.5 eV too high. So a change in the barrier for electrons between insulators was no better than predicting none.", "caveats": ["By our own rule, a cell is partly crystallised if its cations' strongest Bragg peak is over half a perfect crystal's. Glassy ones have 0.15 to 0.4 of it, and some lie between.", "The hybrid's gaps of these glasses can miss those of real films by about 2 eV either way. Silica's is 9.9 eV against a measured 8.9 (Afanas'ev and Stesmans, 2000), and MgO's barriers on GaN are 2.3 eV for holes and 0.1 for electrons, against a measured 1.2 and 2.8 (Supardan and colleagues, 2019)."], "quench_ps": 14.1, "partly_crystallised": false, "density_g_cm3": 6.279, "optical_permittivity_zz": 4.021, "gap_ev": {"r2scan": 3.065, "hse06": 4.021, "dielectric_dependent_pbe0": 4.753, "dielectric_dependent_pbe0_with_vibrations": 4.584}, "cations": {"Ge": {"anions_around": 4.167, "median_bond_angstrom": 1.82}, "Hf": {"anions_around": 6.125, "median_bond_angstrom": 2.121}}, "largest_force_left_ev_angstrom": 0.025, "structure_from_learned_potential": {"lattice_angstrom": [[11.456, 0.0, 0.0], [0.0, 11.456, 0.0], [0.0, 0.0, 11.456]], "sites_fractional": [["Ge", 0.096, 0.8926, 0.67], ["O", 0.1396, 0.306, 0.7168], ["O", 0.0216, 0.1876, 0.9086], ["Hf", 0.3041, 0.0933, 0.1798], ["N", 0.1569, 0.4685, 0.0878], ["Hf", 0.3619, 0.7586, 0.5785], ["O", 0.3625, 0.4266, 0.556], ["O", 0.8502, 0.9748, 0.9197], ["Hf", 0.0644, 0.3471, 0.8764], ["O", 0.8318, 0.628, 0.1788], ["O", 0.6341, 0.497, 0.4902], ["O", 0.7843, 0.924, 0.4208], ["O", 0.2461, 0.3734, 0.8873], ["Hf", 0.2595, 0.446, 0.714], ["N", 0.0827, 0.7274, 0.7023], ["Ge", 0.6203, 0.5502, 0.9097], ["O", 0.7338, 0.6732, 0.9037], ["Hf", 0.5231, 0.4778, 0.6403], ["O", 0.3055, 0.3887, 0.2827], ["O", 0.6796, 0.3764, 0.6699], ["Hf", 0.8776, 0.054, 0.5217], ["O", 0.4247, 0.3779, 0.7607], ["O", 0.8921, 0.384, 0.5166], ["Hf", 0.3793, 0.2571, 0.8967], ["O", 0.1222, 0.4845, 0.5822], ["Ge", 0.581, 0.1286, 0.5094], ["N", 0.7701, 0.2036, 0.8356], ["Ge", 0.6731, 0.194, 0.9579], ["O", 0.5237, 0.5657, 0.2892], ["Hf", 0.8305, 0.5693, 0.0201], ["N", 0.2184, 0.7121, 0.4749], ["N", 0.2638, 0.8559, 0.746], ["Hf", 0.912, 0.0943, 0.8132], ["Ge", 0.2927, 0.3843, 0.1286], ["Ge", 0.3965, 0.0627, 0.6696], ["N", 0.6641, 0.7989, 0.6114], ["Ge", 0.9764, 0.6408, 0.7963], ["Ge", 0.1204, 0.5864, 0.9797], ["O", 0.4695, 0.7835, 0.0275], ["O", 0.2625, 0.9381, 0.006], ["N", 0.1583, 0.2461, 0.4508], ["O", 0.9474, 0.1354, 0.3881], ["Ge", 0.2012, 0.7681, 0.3254], ["N", 0.1054, 0.5341, 0.8241], ["N", 0.3078, 0.6207, 0.6945], ["Hf", 0.8321, 0.7693, 0.5482], ["Ge", 0.6525, 0.9467, 0.6882], ["O", 0.3595, 0.1519, 0.3331], ["O", 0.4268, 0.9734, 0.1869], ["O", 0.0433, 0.2665, 0.1942], ["Ge", 0.2392, 0.9732, 0.8532], ["Ge", 0.1107, 0.6348, 0.5599], ["O", 0.488, 0.6354, 0.5601], ["Ge", 0.2284, 0.7065, 0.7959], ["O", 0.0814, 0.979, 0.8026], ["N", 0.59, 0.8137, 0.2648], ["Ge", 0.6714, 0.7239, 0.7624], ["N", 0.6317, 0.8692, 0.8246], ["N", 0.9731, 0.6631, 0.9562], ["N", 0.5551, 0.0714, 0.6576], ["N", 0.5649, 0.6017, 0.7719], ["Hf", 0.2512, 0.0554, 0.4552], ["Ge", 0.0274, 0.4134, 0.1619], ["O", 0.7152, 0.8361, 0.0685], ["O", 0.7714, 0.6816, 0.4066], ["O", 0.0587, 0.7507, 0.2764], ["O", 0.7628, 0.3233, 0.3165], ["O", 0.4466, 0.78, 0.4202], ["Ge", 0.7747, 0.355, 0.7932], ["Ge", 0.5344, 0.4798, 0.1646], ["N", 0.6183, 0.5865, 0.0723], ["O", 0.3636, 0.9481, 0.5674], ["O", 0.9402, 0.4246, 0.0344], ["O", 0.7923, 0.0083, 0.679], ["O", 0.9542, 0.8919, 0.5839], ["Ge", 0.5972, 0.7501, 0.111], ["O", 0.2736, 0.9091, 0.3524], ["Ge", 0.6884, 0.2411, 0.2158], ["Ge", 0.6644, 0.9558, 0.3217], ["O", 0.5597, 0.331, 0.1983], ["Ge", 0.7084, 0.9307, 0.9492], ["N", 0.2369, 0.6934, 0.9561], ["Ge", 0.4228, 0.8517, 0.2828], ["O", 0.1541, 0.0766, 0.2765], ["O", 0.9716, 0.6568, 0.4947], ["N", 0.3122, 0.2355, 0.0726], ["O", 0.5541, 0.0056, 0.4194], ["Hf", 0.3461, 0.3075, 0.4291], ["O", 0.3456, 0.167, 0.5651], ["O", 0.5418, 0.2682, 0.9419], ["Hf", 0.9289, 0.6396, 0.3158], ["O", 0.5354, 0.2693, 0.4682], ["O", 0.9585, 0.1596, 0.6399], ["O", 0.6887, 0.0869, 0.2453], ["N", 0.7307, 0.4413, 0.9176], ["Hf", 0.0351, 0.3125, 0.5782], ["O", 0.6232, 0.0518, 0.987], ["N", 0.3344, 0.0942, 0.8128], ["Ge", 0.3174, 0.7901, 0.0536], ["O", 0.846, 0.6762, 0.7086], ["O", 0.7532, 0.2414, 0.0803], ["Ge", 0.0707, 0.1974, 0.3268], ["O", 0.9968, 0.4854, 0.2914], ["O", 0.9254, 0.3831, 0.7626], ["N", 0.3141, 0.7484, 0.2084], ["Hf", 0.7312, 0.3504, 0.4844], ["O", 0.7327, 0.1635, 0.5065], ["O", 0.1355, 0.9951, 0.5632], ["Hf", 0.5886, 0.6586, 0.4154], ["O", 0.4079, 0.4734, 0.0775]]}, "structure_after_r2scan": {"lattice_angstrom": [[11.722, -0.037, -0.316], [-0.037, 11.165, -0.066], [-0.316, -0.066, 11.485]], "sites_fractional": [["Ge", 0.0939, 0.8829, 0.6678], ["O", 0.138, 0.296, 0.7125], ["O", 0.0274, 0.184, 0.9125], ["Hf", 0.2913, 0.0832, 0.1793], ["N", 0.1475, 0.4454, 0.0701], ["Hf", 0.361, 0.7503, 0.5782], ["O", 0.362, 0.4263, 0.5541], ["O", 0.8381, 0.9703, 0.9147], ["Hf", 0.0895, 0.3364, 0.8736], ["O", 0.8354, 0.6613, 0.1685], ["O", 0.641, 0.5043, 0.4994], ["O", 0.7815, 0.9419, 0.4069], ["O", 0.2635, 0.3626, 0.8825], ["Hf", 0.2686, 0.4342, 0.7076], ["N", 0.0812, 0.7119, 0.6928], ["Ge", 0.6192, 0.5525, 0.914], ["O", 0.7289, 0.6838, 0.894], ["Hf", 0.5243, 0.4679, 0.6358], ["O", 0.2968, 0.388, 0.278], ["O", 0.6879, 0.3776, 0.6747], ["Hf", 0.8703, 0.0512, 0.525], ["O", 0.4311, 0.364, 0.7556], ["O", 0.8991, 0.3907, 0.5328], ["Hf", 0.3956, 0.252, 0.9028], ["O", 0.1266, 0.4718, 0.5755], ["Ge", 0.5803, 0.1373, 0.5101], ["N", 0.7837, 0.214, 0.8454], ["Ge", 0.6851, 0.2128, 0.9613], ["O", 0.5268, 0.5716, 0.2918], ["Hf", 0.837, 0.5861, 0.0157], ["N", 0.2229, 0.7, 0.4663], ["N", 0.2564, 0.8501, 0.7447], ["Hf", 0.9105, 0.0902, 0.8171], ["Ge", 0.29, 0.3766, 0.1246], ["Ge", 0.4031, 0.0633, 0.6713], ["N", 0.6757, 0.7905, 0.6169], ["Ge", 0.981, 0.5895, 0.7831], ["Ge", 0.1255, 0.5816, 0.975], ["O", 0.462, 0.7894, 0.0251], ["O", 0.2599, 0.9425, 0.0055], ["N", 0.1663, 0.2423, 0.4474], ["O", 0.955, 0.1604, 0.4167], ["Ge", 0.2037, 0.7638, 0.3201], ["N", 0.1279, 0.5255, 0.8188], ["N", 0.3079, 0.615, 0.6919], ["Hf", 0.8437, 0.7385, 0.5675], ["Ge", 0.6528, 0.9479, 0.6824], ["O", 0.3492, 0.1457, 0.3346], ["O", 0.4185, 0.9714, 0.1889], ["O", 0.0353, 0.2664, 0.1992], ["Ge", 0.2414, 0.9722, 0.8493], ["Ge", 0.1177, 0.6266, 0.5521], ["O", 0.4897, 0.632, 0.5622], ["Ge", 0.2224, 0.6943, 0.7914], ["O", 0.0839, 0.9792, 0.798], ["N", 0.5852, 0.8182, 0.2656], ["Ge", 0.6441, 0.7268, 0.7632], ["N", 0.6116, 0.879, 0.8171], ["N", 0.9808, 0.6435, 0.9378], ["N", 0.5567, 0.0753, 0.6536], ["N", 0.5532, 0.5939, 0.7753], ["Hf", 0.2472, 0.049, 0.4589], ["Ge", 0.0262, 0.4173, 0.1656], ["O", 0.6992, 0.8483, 0.0672], ["O", 0.7752, 0.683, 0.4101], ["O", 0.0607, 0.7638, 0.2722], ["O", 0.7584, 0.3356, 0.3259], ["O", 0.4503, 0.7813, 0.4254], ["Ge", 0.7835, 0.3683, 0.8014], ["Ge", 0.5289, 0.488, 0.1636], ["N", 0.6097, 0.5931, 0.0723], ["O", 0.3618, 0.9426, 0.5735], ["O", 0.9172, 0.4372, 0.0634], ["O", 0.7868, 0.0165, 0.678], ["O", 0.9414, 0.8874, 0.5971], ["Ge", 0.5888, 0.7578, 0.1121], ["O", 0.2766, 0.907, 0.3513], ["Ge", 0.6857, 0.2531, 0.218], ["Ge", 0.6564, 0.9657, 0.317], ["O", 0.5577, 0.3369, 0.1961], ["Ge", 0.6966, 0.9379, 0.9439], ["N", 0.2362, 0.692, 0.9543], ["Ge", 0.422, 0.8498, 0.2878], ["O", 0.1426, 0.0665, 0.2747], ["O", 0.9807, 0.6576, 0.4858], ["N", 0.3158, 0.2248, 0.0714], ["O", 0.5532, 0.0123, 0.4168], ["Hf", 0.3421, 0.3058, 0.4246], ["O", 0.3436, 0.1665, 0.5677], ["O", 0.5543, 0.2885, 0.9486], ["Hf", 0.9296, 0.6573, 0.31], ["O", 0.5295, 0.2806, 0.4765], ["O", 0.9538, 0.1601, 0.6502], ["O", 0.6709, 0.0974, 0.2387], ["N", 0.7326, 0.4491, 0.9234], ["Hf", 0.0382, 0.2965, 0.5653], ["O", 0.6248, 0.0691, 0.9761], ["N", 0.3444, 0.0896, 0.8135], ["Ge", 0.3158, 0.7907, 0.0543], ["O", 0.8564, 0.6237, 0.6959], ["O", 0.7599, 0.2517, 0.0926], ["Ge", 0.0697, 0.1918, 0.3271], ["O", 0.0104, 0.5057, 0.2892], ["O", 0.9331, 0.4153, 0.7918], ["N", 0.3132, 0.7448, 0.207], ["Hf", 0.741, 0.3592, 0.4944], ["O", 0.7299, 0.1703, 0.5078], ["O", 0.1283, 0.978, 0.5516], ["Hf", 0.5939, 0.6645, 0.4241], ["O", 0.3979, 0.4758, 0.0805]]}, "run_times": ["r²SCAN and HSE06 on the channel's crystal in our DFT code (8 atoms): 8 s on 16 vCPUs (Intel Xeon).", "melt, quench and vibrations of the glass with PET-MAD, 6 runs (110 atoms): 1,644 to 1,852 s each on 4 vCPUs (AMD EPYC, Intel Xeon).", "r²SCAN relaxation of the glass in our DFT code, with no result: 1,956 s on 16 vCPUs (Intel Xeon).", "r²SCAN relaxation of the glass in our DFT code, 5 runs (110 atoms): 235 to 1,003 s each on 16 vCPUs (AMD EPYC, Intel Xeon).", "levels of the glass in our DFT code, once with HSE06 and twice with dielectric-dependent PBE0, 5 runs (110 atoms): 436 to 1,195 s each on 16 vCPUs (AMD EPYC, Intel Xeon).", "melt and quench of the insulator on the channel with PET-MAD, 10 runs (288 atoms): 1,057 to 2,010 s each on 16 vCPUs (AMD EPYC, Intel Xeon).", "r²SCAN relaxation of the stack in our DFT code, 10 runs (384 atoms): 260 to 846 s each on 16 vCPUs (AMD EPYC, Intel Xeon)."]}